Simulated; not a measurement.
{"formula": "La7MnCl12", "space_group": "R-3", "property": "effective masses", "method": {"name": "r²SCAN+rVV10 without spin–orbit coupling or phonons, as the bare bands' conductivity masses, averaged over each edge's carriers at 300 K", "program": "The DFT code and BoltzTraP2 26.3.1", "known_error": "We have no test on magnets or on bands as narrow as its holes', whose masses depend strongly on the functional, and whose real carriers often hop as small polarons."}, "notes": ["A carrier's mass is the harmonic mean over directions.", "The distance to the next band is the least at one k-point, among the states within 0.1 eV of the edge.", "The moments are held in their order, which a real crystal may have lost at 300 K. Another order, even of nearly the same energy, can halve or double a heavy mass.", "Values are capped at 50 mₑ. A heavier mass is only rough, and the interpolation's noise can make it far too light.", "The remaining notes are on the crystal's structure and ground state.", "Without a U, the gap in r²SCAN+rVV10 of a compound with moments on an open d shell can be several times too narrow.", "r²SCAN+rVV10 can choose the wrong magnetic order, or give one to a crystal that really has none."], "caution": "Some of these results are doubtful; see the notes after them.", "values": {"electron_mass_mₑ": 1.9, "electron_masses_by_direction_mₑ": {"in the ab plane": "over 50", "along c": 0.63}, "electron_density_of_states_mass_mₑ": 6.9, "effective_density_of_conduction_states_at_300_K_per_cm3": 4.5e+20, "distance_to_the_next_conduction_band_of_its_spin_eV": 0.09, "hole_mass_mₑ": 13, "hole_masses_by_direction_mₑ": {"in the ab plane": 26, "along c": 6.6}, "hole_density_of_states_mass_mₑ": 7.0, "effective_density_of_valence_states_at_300_K_per_cm3": 4.7e+20, "distance_to_the_next_valence_band_of_its_spin_eV": 0.14}, "structure": {"cell": {"a": 14.817, "c": 10.129}, "sites": [["La", "3a", 0, 0, 0], ["La", "18f", 0.036, 0.1663, 0.3446], ["Mn", "3b", 0, 0, 0.5], ["Cl", "18f", 0.0233, 0.5746, 0.1635], ["Cl", "18f", 0.0405, 0.1756, 0.8432]], "relaxed_in": "r²SCAN+rVV10", "starting_structure": "a calculated one from the Alexandria database"}, "ground_state": {"method": "r²SCAN+rVV10", "program": "dft", "energy_above_hull_meV_per_atom": 95, "magnetic_order": "antiferromagnetic", "kind_of_order_is_decided_in_this_method": false}, "notes_on_the_results": {"notes": ["Electrons: 50 mₑ in the ab plane and 0.63 along c, with a harmonic mean of 1.85. Their density-of-states mass, with all bands and valleys, is 6.90 mₑ. At the edge's own wavevector, the next band of its spin lies 0.24 eV higher. Among the states within 0.1 eV of the edge, that vertical distance falls to about 0.09 eV.", "The real crystal may be a metal, without these band edges.", "The magnetic cell is twice as large as the crystal's primitive cell. That folds the bands, so the next band can be the same one, brought from another wavevector."]}, "run_times": {"this_property": ["r²SCAN+rVV10 single point with band energies, 6 runs (40 atoms, 32 k-points, spin-polarised): from 25 s (bands at 2 k-points) to 8.5 min (bands at 320 k-points) on 16 vCPUs, summing to 25 min.", "BoltzTraP2, band interpolation and Boltzmann transport (40 atoms, 34 bands, 334 irreducible k-points): 5 s on 4 vCPUs (AMD EPYC).", "Together these used 6.6 vCPU-hours."]}}